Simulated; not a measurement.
{"formula": "PdSe2", "space_group": "P2_1/c", "property": "point defect", "of": {"defect": "S on Se's site"}, "method": {"name": "HSE06 supercell at one k-point, with the atoms held where r²SCAN+rVV10 left them after a search in PBEsol, and corrected for its size", "program": "VASP 6.6.1, with our DFT code for the band gap and the permittivities, and pydefect 0.10.1 for the correction"}, "notes": ["Charges from +2 to −2 were calculated, in a supercell of 48 atoms whose images lie 10.1 Å apart. There, at one mean-value k-point, away from Γ, VASP relaxed 15 defect structures with PBEsol, and then, with r²SCAN+rVV10, the best at each charge that the defect held. A relaxation stops, often at its first step in the second functional, once it is predicted to gain under 4 meV more in the first or 8 meV in the second, and that gain is counted. One that runs out of steps may have up to 50 meV left. The size correction (after Kumagai and Oba) uses a static permittivity of 9.0 to 18.1 by axis.", "VASP then ran HSE06 on one of the defect's structures and on the perfect cell, with the atoms held. Those are the states that were stable in r²SCAN or might become so, and the hybrid hasn't tested any other charge. The valence-band top is the perfect cell's highest level, moved by r²SCAN's step from its k-point to the true top, and the gap of 1.0 eV is HSE06's by our DFT code.", "An electron that might trap itself beside it wasn't sought. Only the nearest neighbours are listed, so longer bonds may be left out."], "caution": "The crystal's structure or ground state is in some doubt; see the notes after the results.", "structure": {"cell": {"a": 4.176, "b": 5.723, "c": 5.88, "beta": 110.62}, "sites": [["Pd", "2a", 0, 0, 0], ["Se", "4e", 0.191, 0.1098, 0.6658]], "relaxed_in": "r²SCAN+rVV10", "starting_structure": "a calculated one from the Alexandria database"}, "values": {"host_band_gap_eV": 1.04, "stable_charges": [0], "transition_levels": []}, "ground_state": {"method": "r²SCAN+rVV10", "program": "our DFT code", "energy_above_hull_meV_per_atom": 10, "magnetic_order": "none"}, "notes_on_the_results": {"notes": ["The defect is neutral at every Fermi level, with no level found in the gap. No positive state was found to be stable in the gap. No negative state was found to be stable in the gap.", "Counting from the valence-band top, the study from r²SCAN+rVV10's energies, in the same gap, has no level in the gap.", "At a charge of 0, it has 1 Se at 2.27 Å and 2 Pd at 2.36 Å, where Se had 1 Se at 2.40 Å and 2 Pd at 2.45 Å.", "The remaining notes are on the crystal's structure and ground state.", "The crystal lies 10 meV per atom above another structure of this formula, one built by analogy with a form of PtSe₂, in space group P-3m1.", "In r²SCAN+rVV10, a gap as narrow as this crystal's is often half the real one, or less."], "on_the_method": {"known_error": "This sort of defect wasn't checked systematically, but donors' levels deeper than 0.1 eV were 0.3 eV from measured ones on average, and anion vacancies' 0.5 eV."}}, "run_times": {"this_property": ["Our DFT code, r²SCAN single point, 2 runs (6 atoms): 7 s (72 k-points) and 16 s (320 k-points) on 4 vCPUs (AMD EPYC).", "Our DFT code, r²SCAN single point with band energies (6 atoms, 162 k-points, bands at 277 k-points): 10 s on 16 vCPUs (AMD EPYC).", "Our DFT code, r²SCAN single point with band energies, 2 runs (6 atoms, 162 k-points): 10 s (bands at 15 k-points) and 12 s (bands at 44 k-points) on 4 vCPUs (AMD EPYC).", "Our DFT code, HSE06 single point with band energies (6 atoms, 126 k-points, bands at 8 k-points): 2.4 min on 16 vCPUs (Intel Xeon).", "Our DFT code, r²SCAN single point with band energies (6 atoms, 160 k-points, bands at 4 k-points): 16 s on 4 vCPUs (Intel Xeon).", "Our DFT code, r²SCAN DFPT Γ-point phonons, permittivity and Born charges with their ground state (6 atoms, 320 k-points, further k-points of its own for the field's response): 1.8 min on 16 vCPUs (Intel Xeon).", "pydefect, finite-size charge corrections, 12 runs: 2 to 3 s each on 4 vCPUs (AMD EPYC), summing to 25 s.", "Its runs, timed or not, include those on the perfect crystal, and the semilocal search for the defect's structures."]}}